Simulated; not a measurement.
{"formula": "C9H9Cl2NO", "space_group": "P-1", "property": "orbital make-up of the electronic states", "method": {"name": "r²SCAN+rVV10, with Löwdin's projections of the states", "program": "our DFT code", "known_error": "In our tests on 61 crystals, our DFT code and VASP agreed within 0.05 eV on a centre and 1 point on a share nine times in ten, but another choice of orbitals often changes a share by 10 to 60% of itself, and typically moves a centre by 0.1 eV, or by 0.3 for an early metal's d and 0.7 for a metal's p."}, "notes": ["Our DFT code projects the states on free atoms' orbitals, made orthogonal by Löwdin's method, and our own script averages over energy, so counts and shares are approximate.", "A shell's centre is the mean energy of the middle 80% of its filled states, over all its element's atoms, and its marks are the means around their 10% and 90% points. Its count includes its share of the bonds, so a formally empty shell has one too.", "Energies are from the valence-band top, and states are counted down to −12 eV. A shell may have gaps between its marks, so its centre is a mean and needn't be a level. Weight in a distant band can pull a mark far out, and the centre too.", "The shares of the highest filled and the lowest empty state are means over any states that are degenerate with them. Those within 0.3 eV can differ, since a flatter band nearby can outweigh that state.", "The rest of the states lies in shells that aren't named, such as most elements' outer s, or in no orbital, as between the atoms.", "The remaining notes are on the crystal's structure and ground state.", "In a crystal of molecules, the gap in r²SCAN+rVV10 was typically 35 to 45% narrower than by G₀W₀ in our tests."], "caution": "Some of these results are doubtful; see the notes after them.", "structure": {"cell": {"a": 6.762, "b": 7.48, "c": 10.297, "alpha": 84.16, "beta": 68.31, "gamma": 77.69}, "sites": [["C", "2i", 0.0554, 0.2796, 0.4635], ["C", "2i", 0.1622, 0.7543, 0.68], ["C", "2i", 0.1775, 0.5866, 0.7513], ["C", "2i", 0.1942, 0.9093, 0.7277], ["C", "2i", 0.2175, 0.5777, 0.8749], ["C", "2i", 0.2415, 0.3054, 0.3313], ["C", "2i", 0.2409, 0.9016, 0.8492], ["C", "2i", 0.2478, 0.7335, 0.9221], ["C", "2i", 0.2872, 0.0661, 0.8953], ["H", "2i", 0.1572, 0.4666, 0.7102], ["H", "2i", 0.1925, 0.0942, 1.0053], ["H", "2i", 0.1824, 1.038, 0.6695], ["H", "2i", 0.2563, 0.2216, 0.2465], ["H", "2i", 0.2191, 0.4491, 0.2979], ["H", "2i", 0.2277, 0.4506, 0.9345], ["H", "2i", 0.2515, 0.1856, 0.832], ["H", "2i", 0.3876, 0.2717, 0.357], ["H", "2i", 0.4579, 0.0454, 0.8838], ["O", "2i", 0.0591, 0.295, 0.5795], ["N", "2i", 0.1182, 0.7679, 0.5542], ["Cl", "2i", 0.292, 0.7178, 0.0789], ["Cl", "2i", 0.3321, 0.8028, 0.4033]], "relaxed_in": "r²SCAN+rVV10", "starting_structure": "a measured one from the Crystallography Open Database"}, "values": {"filled_shells": {"C 2p": {"electrons_per_atom": 2.7, "centre_eV": -4.62, "lower_mark_eV": -8.5, "upper_mark_eV": -1.0}, "H 1s": {"electrons_per_atom": 0.6, "centre_eV": -4.88, "lower_mark_eV": -8.3, "upper_mark_eV": -3.0}, "O 2p": {"electrons_per_atom": 4.6, "centre_eV": -2.88, "lower_mark_eV": -6.5, "upper_mark_eV": -0.5}, "N 2p": {"electrons_per_atom": 3.2, "centre_eV": -5.16, "lower_mark_eV": -10.2, "upper_mark_eV": -0.2}, "Cl 3p": {"electrons_per_atom": 5.0, "centre_eV": -2.95, "lower_mark_eV": -6.7, "upper_mark_eV": -1.0}}, "shares_within_0.3_eV_of_the_valence_band_top_percent": {"C 2p": 43, "Cl 3p": 24, "N 2p": 19, "O 2p": 11, "H 1s": 1, "the rest": 2}, "shares_within_0.3_eV_of_the_conduction_band_bottom_percent": {"C 2p": 35, "Cl 3p": 31, "N 2p": 16, "H 1s": 1, "O 2p": 1, "the rest": 16}, "shares_of_the_highest_filled_state_percent": {"C 2p": 39, "Cl 3p": 25, "N 2p": 21, "O 2p": 12, "H 1s": 1, "the rest": 2}, "shares_of_the_lowest_empty_state_percent": {"C 2p": 39, "Cl 3p": 28, "N 2p": 15, "H 1s": 2, "O 2p": 1, "the rest": 16}}, "ground_state": {"method": "r²SCAN+rVV10", "program": "our DFT code", "energy_above_hull_meV_per_atom": 299, "magnetic_order": "none"}, "notes_on_the_results": {"notes": ["What a shell has below the lowest energy that is counted, as in the 2s bands of N, O and F, is left out, so its count can be short. That limit may run through a band here, so the marks and centres of N 2p may depend on it.", "The remaining notes are on the crystal's structure and ground state.", "The crystal's relaxation moved far from the starting structure.", "Its volume ends 11% smaller than in the measured structure from which it began. The calculation leaves out thermal and zero-point expansion."]}, "run_times": {"this_property": ["Our DFT code, r²SCAN+rVV10 single point with density of states (44 atoms, 48 k-points, 432-point k-mesh for the density of states): 78 s on 16 vCPUs (AMD EPYC)."]}}